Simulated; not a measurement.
{"formula": "TlCaO2Br", "space_group": "P2_1/m", "property": "refractive index and optical absorption", "method": {"name": "r²SCAN by independent particles, moved to HSE06's gap, without excitons, local fields, phonons or spin–orbit coupling", "program": "dft", "known_error": "In our tests on 54 crystals with direct gaps over 1.2 eV, it missed the refractive index measured below the gap by 3% on average, while Abbe numbers were about a quarter too high, and absorption near the edge was often only half the measured."}, "notes": ["If p, d or f levels of Tl form a band edge, spin–orbit coupling mixes them, which can shrink the spread between polarisations.", "The onsets share the error of HSE06's gap. In our tests on 150 semiconductors to which it gave 1 to 4 eV, HSE06 missed the measured gap by 0.3 eV on average, and was up to about 1 eV too narrow in ionic ones.", "The remaining notes are on the crystal's structure and ground state.", "The gap in r²SCAN is typically 20 to 30% too narrow, by our tests."], "structure": {"cell": {"a": 6.595, "b": 4.226, "c": 8.05, "beta": 91.43}, "sites": [["Tl", "2e", 0.0711, 0.25, 0.1465], ["Ca", "2e", 0.1901, 0.25, 0.6038], ["Br", "2e", 0.4692, 0.25, 0.2883], ["O", "2e", 0.0804, 0.25, 0.8866], ["O", "2e", 0.9616, 0.25, 0.3842]], "relaxed_in": "r²SCAN", "starting_structure": "a calculated one from the Alexandria database"}, "values": {"refractive_index_at_long_wavelengths": 1.92, "electronic_permittivity": 3.69, "refractive_index_at_589_nm": 1.99, "refractive_index_at_589_nm_by_polarisation": {"along b": 1.9, "at 16° from a": 1.98, "at 17° from c": 2.09}, "birefringence_at_long_wavelengths": 0.173, "birefringence_at_589_nm": 0.193, "abbe_number": 16, "onset_of_direct_absorption_at_1_per_μm_eV": 3.35, "onset_above_band_gap_eV": 0.54, "onset_of_direct_absorption_at_10_per_μm_eV": 3.81, "direct_absorption_at_589_nm_per_μm": 0, "efficiency_of_an_ideal_solar_cell_0.5_μm_thick_by_direct_absorption_percent": 1.6}, "ground_state": {"method": "r²SCAN", "program": "dft", "energy_above_hull_meV_per_atom": 24, "magnetic_order": "none"}, "notes_on_the_results": {"notes": ["Every transition is moved up by 0.91 eV, which makes the least direct gap 3.33 eV, as in HSE06. The band gap in HSE06 is 2.81 eV, and without phonons nothing is absorbed between the two.", "The transition across r²SCAN's least direct gap, at Γ, is allowed: its Kane energy 2|p|²/m is 1.06 eV, as a mean over polarisations.", "Some polarisation reaches 1 per μm at 3.33 eV, and at 3.66 eV all of them do, a spread of 0.33 eV. The first polarisation lies at 34° from a and the last at 31° from c, 88° apart.", "Up to 10 eV, the mean ε₂, smoothed by 0.1 eV, has peaks of 2.7 at 4.9 eV, 4.0 at 7.6 eV, 4.8 at 8.7 eV and 4.8 at 9.7 eV.", "Sunlight (AM1.5G) offers 3.0 mA/cm² above the band gap of 2.81 eV, of which a film 500 nm thick on a mirror, with no reflection at its front, absorbs 0.7 by direct transitions. With only the radiative loss of a perfect absorber with that gap, a film's efficiency would be 1.6%. With so indirect a gap a real film also absorbs with a phonon's help, as silicon does, and could be far more efficient."]}, "run_times": {"this_property": ["HSE06 single point with band energies (10 atoms, 48 k-points, bands at 5 k-points): 8 s on 16 vCPUs (AMD EPYC).", "r²SCAN single point with independent-particle optics (10 atoms, 80 k-points, 95 bands, k·p interpolation between the k-points): 76 s on 4 vCPUs (Intel Xeon).", "r²SCAN single point with independent-particle optics (10 atoms, 80 k-points, 1 k-point for the optics, 28 empty bands): 24 s on 4 vCPUs (Intel Xeon).", "Together these used 8.8 vCPU-minutes."]}}